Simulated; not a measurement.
{"formula": "BaPdSn3", "space_group": "I4mm", "property": "surface energy and work function", "of": {"face": "(1 0 1)", "terminations": ["Sn, with Pd at 0.45 Å beneath it as cut", "Ba, with Sn at 1.13 Å and Sn at 1.86 Å beneath it as cut"]}, "method": {"name": "r²SCAN on a slab", "program": "dft", "known_error": "In our r²SCAN tests, work functions were 0.2 eV too low on average and up to 0.7 (37 faces of 16 crystals), and five elements' mean surface energies within 21% of measurement; compounds' are untested."}, "notes": ["The surface stress is rough: in our test on one face of a metal, it went from 0.8 to 1.9 N/m with the mesh and the thickness.", "The cut breaks 19.8 Ba–Sn (3.63 to 3.74 Å), 9.9 Ba–Pd (3.87 to 3.93 Å), 9.9 Sn–Sn (3.07 to 3.49 Å) and 3.3 Pd–Sn (2.71 Å) bonds per nm², for the two new faces together.", "The slab's two sides differ, so its energy and stress are their means, and any pair of numbers is in the order of the terminations.", "The slab is bare and stoichiometric. A learned potential (PET-OMat) chose its cut and starting positions, from which r²SCAN relaxed it, with its middle held. A reconstruction may have been missed, and no other thickness was tried.", "The values leave out spin–orbit coupling."], "structure": {"cell": {"a": 4.934, "c": 11.221}, "sites": [["Ba", "2a", 0, 0, 0], ["Pd", "2a", 0, 0, 0.3501], ["Sn", "2a", 0, 0, 0.5879], ["Sn", "4b", 0, 0.5, 0.2503]], "relaxed_in": "r²SCAN", "starting_structure": "a calculated one from the Materials Project", "slab": {"atoms": 15, "thickness_A": 13.5, "surface_cell": {"a": 4.93, "b": 6.61, "gamma": 111.9}}}, "values": {"mean_surface_energy_J_per_m2": 0.77, "work_function_eV": [4.5, 2.11], "mean_tensile_surface_stress_averaged_over_directions_N_per_m": 0.8, "outer_atoms_move_out_from_slab_middle_A": [{"Sn": -0.09}, {"Ba": -0.33}]}, "ground_state": {"method": "r²SCAN", "program": "dft", "energy_above_hull_meV_per_atom": 0, "magnetic_order": "none"}, "notes_on_the_results": {"notes": ["Another cut of this face gives 0.71 J/m², as the mean of its two sides."]}, "run_times": {"this_property": ["The learned potential PET-OMat, first guess at the structure, which DFT may not use (5 atoms): 9 s on 4 vCPUs (AMD EPYC).", "The learned potential PET-OMat, screening and relaxations of candidate slabs, 3 runs (at most 112 atoms): from 28 s (1 face) to 2.3 min (12 faces) on 16 vCPUs (AMD EPYC), summing to 3.2 min.", "r²SCAN relaxation in a fixed cell, 5 runs (cell with vacuum): from 40 s (15 atoms, 64 k-points, 4 steps) to 12 min (30 atoms, 24 k-points, 4 steps) on 16 vCPUs (AMD EPYC), summing to 23 min.", "r²SCAN single point, 6 runs: from 58 s (10 atoms, 768 k-points) to 3.9 min (30 atoms, 64 k-points, cell with vacuum) on 16 vCPUs (AMD EPYC), summing to 11 min.", "r²SCAN single point, 4 runs: from 1.9 min (15 atoms, 121 k-points, cell with vacuum) to 4.1 min (5 atoms, 1,584 k-points) on 4 vCPUs (AMD EPYC), summing to 11 min.", "Together these used 11 vCPU-hours.", "These runs were for 5 cuts of its faces together."]}}